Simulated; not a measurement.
{"formula": "Ca6As3P", "space_group": "P2_1/c", "property": "surface energy and band edges", "of": {"face": "(0 1 0)", "termination": "2 Ca, with CaAs at 0.88 Å beneath it as cut"}, "method": {"name": "r²SCAN+rVV10 on a slab", "program": "dft"}, "notes": ["The cut breaks 10.7 Ca–As (2.86 to 3.35 Å) and 2.7 Ca–P (2.82 Å) bonds per nm², for the two new faces together.", "The slab is bare and stoichiometric. A learned potential (PET-OMat) chose its cut and starting positions, from which r²SCAN+rVV10 relaxed it.", "The remaining notes are on the crystal's structure and ground state.", "The gap in r²SCAN+rVV10 is typically 20 to 30% too narrow, by our tests."], "caution": "Some of these results are doubtful; see the notes after them.", "structure": {"cell": {"a": 7.226, "b": 7.651, "c": 12.611, "beta": 124.7}, "sites": [["Ca", "4e", 0.1183, 0.186, 0.4295], ["Ca", "4e", 0.2369, 0.6935, 0.4225], ["Ca", "4e", 0.4001, 0.078, 0.2528], ["As", "2a", 0, 0, 0], ["As", "4e", 0.2233, 0.0725, 0.7474], ["P", "2d", 0.5, 0, 0.5]], "relaxed_in": "r²SCAN+rVV10", "starting_structure": "a calculated one from the Alexandria database", "slab": {"atoms": 40, "thickness_A": 15.3, "surface_cell": {"a": 7.23, "b": 10.37, "gamma": 90.3}}}, "values": {"surface_energy_J_per_m2": null, "ionisation_energy_eV": null, "electron_affinity_eV": null}, "ground_state": {"method": "r²SCAN+rVV10", "program": "dft", "energy_above_hull_meV_per_atom": 55, "magnetic_order": "none"}, "notes_on_the_results": {"notes": ["More than 3.5 Å below the face, neighbouring atoms move 1.0 Å against each other as the slab relaxes, so it may no longer be a piece of this crystal. So its figures are unreliable, and none is given as a value."], "on_the_method": {"known_error": "None applies, since it gives no value."}}, "run_times": {"this_property": ["The learned potential PET-OMat, first guess at the structure, which DFT may not use (20 atoms): 9 s on 4 vCPUs (AMD EPYC).", "The learned potential PET-OMat, screening and relaxations of candidate slabs, 3 runs (at most 128 atoms): from 39 s (1 face) to 10 min (12 faces) on 16 vCPUs, summing to 14 min.", "r²SCAN+rVV10 relaxation in a fixed cell, 5 runs (cell with vacuum): from 16 s (20 atoms, 9 k-points, 6 steps) to 59 s (40 atoms, 12 k-points, 6 steps) on 16 vCPUs (AMD EPYC), summing to 3.3 min.", "r²SCAN+rVV10 single point, 10 runs: from 12 s (40 atoms, 6 k-points, cell with vacuum) to 1.9 min (40 atoms, 64 k-points, cell with vacuum) on 16 vCPUs, summing to 8.3 min.", "r²SCAN+rVV10 single point, 4 runs (20 atoms): from 20 s (3×3×3 k-mesh) to 49 s (9 k-points, cell with vacuum) on 4 vCPUs, summing to 2.4 min.", "r²SCAN+rVV10 single point with band energies, 2 runs (cell with vacuum): 60 s (40 atoms, 16 k-points, bands at 16 k-points) and 82 s (60 atoms, 6 k-points, bands at 14 k-points) on 16 vCPUs (AMD EPYC).", "r²SCAN+rVV10 single point with band energies, 2 runs (20 atoms, bands at 1 k-point): 17 s (18 k-points) and 20 s (24 k-points) on 4 vCPUs (AMD EPYC).", "HSE06 single point (20 atoms, 24 k-points): 27 s on 32 vCPUs (Intel Xeon).", "HSE06 single point, 2 runs (cell with vacuum): 45 s (20 atoms, 9 k-points) and 68 s (40 atoms, 4 k-points) on 16 vCPUs (AMD EPYC).", "Together these used 8.4 vCPU-hours.", "These runs were for 4 cuts of its faces together."]}}